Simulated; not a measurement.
{"material": "Pd₂Ga on 6H-SiC(0001)", "family": "contacts to silicon carbide", "design": {"semiconductor": "6H-SiC", "face": "(0001)", "contact": "Pd2Ga"}, "name": "Pd₂Ga on 6H-SiC(0001)", "semiconductor": "6H-SiC", "semiconductor_face": "(0001)", "contact": "Pd2Ga", "contact_structure": "relaxed from COD 8102983", "contact_space_group": "Pnma", "spin": "none, so any magnetic order is left out", "terminating_element": null, "segregated_element": null, "method": "Periodic cells of alternating semiconductor and contact, each with two interfaces and its own orientation of the contact, which takes the strain. The learned potential PET-MAD chose each cell's endings and arrangement. Our DFT code then relaxed all but the semiconductor's middle in r²SCAN (PAW, 480 eV). A barrier joins r²SCAN's Fermi level to the bulk's HSE06 band edges through the electrostatic potential in that middle, with spin–orbit coupling in the valence edge. It is the named face's, and the interface energy is the mean of that face's and the opposite one's. The interface energy is against the bulk semiconductor and the strained contact, whose strain energy is the learned potential's, at the chemical potentials given, which are in the middle of any range that is left free, and against the pure element for any added atoms. That with no reservoir has each cell at the potentials that favour it least, of those that the two crystals allow. A relaxation has settled once its forces are under 0.12 eV/Å and the next step promises under 0.03 eV, or once they are under 0.35 eV/Å and two steps have gained under 0.03 eV.", "check_against_measurements": {"summary": "This method failed its comparison with measurements on such contacts. Against 8 published barriers of cleanly laid or reacted contacts on bare 6H-SiC, it was 0.39 eV off (root mean square), and 0.18 eV too high on average. Seven more, on oxygen-covered 3C-SiC, were 0.71 eV too low. Over all 15, the difference between two contacts was 0.51 eV off, which is worse than the 0.41 eV of predicting none, and had the right sign in only 12 of 23 pairs that differ by 0.2 eV or more. Most compounds, and interface energies, are unchecked. The calculated gaps are 0.11 to 0.14 eV under the measured ones in Hara's thesis (Kyoto University). So these values are this method's, and aren't known to be a real contact's.", "properties": {}}, "notes": ["on this polar face the barrier is rough, as the potential's slope in the semiconductor's middle is followed in a straight line to the face", "every interface is clean and at 0 K; the search lets the outer 3 to 4 Å of each crystal mix, which for a reactive metal can take up most or all of the contact, as that may be only 11 Å thick", "the search is short and can miss the lowest arrangement, and the barriers have no image lowering or band bending", "the k-mesh is shifted to leave out the zone's centre, so states at a band's very edge aren't sampled; a negative barrier means that the Fermi level lies in the band, and its size is rough", "VASP supplied the band edges' small steps from the k-mesh to the true extrema, and the spin–orbit shift", "the search could add or remove outer atoms, so the element that meets the contact needn't be the one that usually ends this face"], "electron_barrier_eV": 1.25, "hole_barrier_eV": 1.65, "hse06_band_gap_eV": 2.91, "interface_energy_J_per_m2": 1.44, "interface_energy_with_no_reservoir_J_per_m2": 2.27, "values_are": "means over the cells", "cells_without_a_result": 0, "barrier_standard_error_eV": 0.2, "barrier_standard_error_is": "from these cells' scatter", "chemical_potentials_against_the_elements_eV": {"Si": -0.36, "C": -0.36, "Pd": -0.49, "Ga": -0.98}, "cells": [{"contact_face": "(001)", "contact_strains_percent": [1.2, -3.8], "area_angstrom2": 65.6, "formula": "C64Ga18Pd44Si74", "electron_barrier_eV": 1.45, "hole_barrier_eV": 1.46, "interface_energy_J_per_m2": 1.43, "rough_electron_barrier_at_the_opposite_face_eV": 1.09, "k_mesh": [6, 2, 1], "largest_force_eV_per_angstrom": 0.053, "relaxation_settled": true, "thickest_mixed_layer_angstrom": 0.0, "contact_atoms": 62, "contact_atoms_over_3.6_angstrom_from_the_semiconductors": 41, "structure_from_the_learned_potential": {"lattice_angstrom": [[0.0, 5.329, 0.0], [-12.307, 0.0, 0.0], [-5.542, -1.709, 36.83]], "species": ["Ga", "Ga", "Ga", "Pd", "Pd", "Pd", "Pd", "Pd", "Pd", "Ga", "Ga", "Ga", "Pd", "Pd", "Pd", "Pd", "Pd", "Pd", "Pd", "Pd", "Si", "Si", "Si", "Si", "Si", "Si", "Si", "Si", "C", "C", "C", "C", "C", "C", "C", "C", "Si", "Si", "Si", "Si", "Si", "Si", "Si", "Si", "C", "C", "C", "C", "C", "C", "C", "C", "Si", "Si", "Si", "Si", "Si", "Si", "Si", "Si", "C", "C", "C", "C", "C", "C", "C", "C", "Si", "Si", "Si", "Si", "Si", "Si", "Si", "Si", "C", "C", "C", "C", "C", "C", "C", "C", "Si", "Si", "Si", "Si", "Si", "Si", "Si", "Si", "C", "C", "C", "C", "C", "C", "C", "C", "Si", "Si", "Si", "Si", "Si", "Si", "Si", "Si", "C", "C", "C", "C", "C", "C", "C", "C", "Si", "Si", "Si", "Si", "Si", "Si", "Si", "Si", "C", "C", "C", "C", "C", "C", "C", "C", "Si", "Si", "Si", "Si", "Si", "Si", "Si", "Si", "C", "C", "C", "C", "C", "C", "C", "C", "Si", "Si", "Si", "Si", "Si", "Si", "Si", "Si", "Si", "Si", "Pd", "Pd", "Pd", "Pd", "Pd", "Pd", "Ga", "Ga", "Ga", "Pd", "Pd", "Pd", "Pd", "Pd", "Pd", "Ga", "Ga", "Ga", "Pd", "Pd", "Pd", "Pd", "Pd", "Pd", "Ga", "Ga", "Ga", "Pd", "Pd", "Pd", "Pd", "Pd", "Pd", "Ga", "Ga", "Ga", "Pd", "Pd", "Pd", "Pd", "Pd", "Pd"], "cartesian_positions_angstrom": [[-12.292, 4.762, -14.765], [-4.115, 4.834, -14.7], [-8.159, 4.838, -14.69], [-8.217, 2.313, -14.396], [-4.055, 2.309, -14.389], [-12.291, 2.22, -14.296], [-10.224, 4.085, -13.485], [-2.055, 4.091, -13.484], [-6.137, 4.126, -13.338], [-6.139, 1.591, -13.195], [-10.151, 1.394, -13.098], [-2.119, 1.387, -13.097], [-12.285, 0.233, -12.102], [-8.049, 2.48, -11.378], [-4.256, 2.478, -11.374], [-3.243, 5.104, -11.197], [-9.071, 5.105, -11.19], [-10.964, 2.91, -11.12], [-1.344, 2.913, -11.12], [-6.154, 0.322, -11.095], [-2.759, 1.602, -9.766], [-9.539, 1.609, -9.766], [-4.863, 4.225, -9.751], [-7.443, 4.226, -9.75], [-10.939, 4.785, -9.727], [-6.154, 2.138, -9.732], [-1.374, 4.787, -9.727], [-12.306, 1.539, -9.689], [-3.059, 1.771, -7.901], [-9.248, 1.772, -7.9], [-4.611, 4.427, -7.882], [-7.698, 4.427, -7.882], [-6.154, 1.777, -7.866], [-10.787, 4.453, -7.856], [-1.522, 4.453, -7.856], [-12.307, 1.78, -7.816], [-6.154, 5.324, -7.256], [-9.233, 5.323, -7.252], [-3.076, 5.323, -7.252], [-4.606, 2.654, -7.248], [-7.702, 2.655, -7.246], [-1.534, 2.677, -7.237], [-10.775, 2.677, -7.236], [-12.308, 0.01, -7.179], [-9.229, 0.0, -5.356], [-10.766, 2.67, -5.346], [-6.155, 5.327, -5.359], [-7.698, 2.659, -5.354], [-3.081, 5.329, -5.356], [-4.611, 2.659, -5.355], [-0.001, 0.001, -5.312], [-1.544, 2.67, -5.346], [-10.764, 4.442, -4.708], [-0.001, 1.784, -4.71], [-7.692, 4.439, -4.721], [-9.231, 1.775, -4.716], [-4.617, 4.439, -4.721], [-6.154, 1.773, -4.722], [-1.544, 4.442, -4.708], [-3.077, 1.775, -4.716], [-10.768, 4.441, -2.831], [0.0, 1.776, -2.831], [-7.692, 4.441, -2.831], [-9.23, 1.776, -2.831], [-4.615, 4.441, -2.831], [-6.153, 1.776, -2.831], [-1.538, 4.441, -2.831], [-3.077, 1.776, -2.831], [0.0, 3.553, -2.204], [-1.538, 0.888, -2.204], [-9.23, 3.553, -2.204], [-10.768, 0.888, -2.204], [-6.153, 3.553, -2.204], [-7.692, 0.888, -2.204], [-3.077, 3.553, -2.204], [-4.615, 0.888, -2.204], [0.0, 3.553, -0.317], [-1.538, 0.888, -0.317], [-9.23, 3.553, -0.317], [-10.768, 0.888, -0.317], [-6.153, 3.553, -0.317], [-7.692, 0.888, -0.317], [-3.077, 3.553, -0.317], [-4.615, 0.888, -0.317], [-9.23, 0.0, 0.314], [-10.768, 2.664, 0.314], [-6.153, 5.329, 0.314], [-7.692, 2.664, 0.314], [-3.077, 5.329, 0.314], [-4.615, 2.664, 0.314], [0.0, 0.0, 0.314], [-1.538, 2.664, 0.314], [-9.23, 0.0, 2.206], [-10.768, 2.664, 2.206], [-6.153, 5.329, 2.206], [-7.692, 2.664, 2.206], [-3.077, 5.329, 2.206], [-4.615, 2.664, 2.206], [0.0, 0.0, 2.206], [-1.538, 2.664, 2.206], [0.0, 3.553, 2.831], [-1.538, 0.888, 2.831], [-9.23, 3.553, 2.831], [-10.768, 0.888, 2.831], [-6.153, 3.553, 2.831], [-7.692, 0.888, 2.831], [-3.077, 3.553, 2.831], [-4.615, 0.888, 2.831], [-0.001, 3.557, 4.71], [-1.544, 0.892, 4.72], [-9.222, 3.552, 4.718], [-10.768, 0.892, 4.714], [-6.152, 3.545, 4.727], [-7.686, 0.886, 4.725], [-3.082, 3.554, 4.721], [-4.616, 0.885, 4.729], [-10.764, 4.441, 5.328], [-0.004, 1.784, 5.334], [-7.682, 4.44, 5.354], [-9.227, 1.775, 5.344], [-4.622, 4.436, 5.36], [-6.15, 1.769, 5.368], [-1.542, 4.441, 5.339], [-3.083, 1.783, 5.355], [-10.762, 4.442, 7.203], [-0.006, 1.791, 7.216], [-1.542, 4.445, 7.223], [-9.227, 1.773, 7.235], [-3.087, 1.79, 7.25], [-7.675, 4.44, 7.249], [-4.626, 4.434, 7.258], [-6.15, 1.766, 7.274], [-12.298, 0.012, 7.815], [-10.771, 2.672, 7.838], [-3.087, 0.007, 7.849], [-9.225, 5.313, 7.849], [-7.689, 2.666, 7.871], [-1.541, 2.671, 7.87], [-4.624, 2.666, 7.921], [-6.146, 5.321, 7.93], [-12.285, 0.026, 9.678], [-3.085, 0.018, 9.715], [-10.77, 2.672, 9.733], [-9.231, 5.288, 9.736], [-7.708, 2.664, 9.771], [-1.54, 2.683, 9.792], [-4.644, 2.661, 9.858], [-6.134, 5.306, 9.878], [-1.528, 4.494, 10.303], [-9.247, 1.75, 10.312], [-10.804, 4.437, 10.382], [-12.29, 1.783, 10.397], [-3.078, 1.769, 10.436], [-6.203, 1.77, 10.477], [-7.708, 4.426, 10.494], [-4.541, 4.445, 10.513], [-9.612, 0.919, 12.472], [-1.339, 0.017, 12.459], [-7.248, 1.871, 12.633], [-11.997, 1.776, 12.754], [-11.227, 4.473, 12.761], [-3.134, 1.696, 12.772], [-3.662, 4.379, 12.815], [-7.868, 4.539, 12.898], [-5.513, 3.121, 13.949], [-1.417, 3.148, 14.159], [-9.612, 3.122, 14.198], [-5.518, 0.476, 14.365], [-1.416, 0.438, 14.735], [-9.612, 0.586, 14.756], [-7.516, 2.381, 15.461], [-3.505, 2.384, 15.468], [-11.686, 2.39, 15.552], [-7.483, 5.159, 15.85], [-3.546, 5.183, 15.876], [-11.664, 5.121, 15.993], [-5.512, 3.872, 16.66], [-9.565, 3.89, 16.728], [-1.468, 3.86, 16.766], [-5.523, 1.217, 17.259], [-9.639, 1.248, 17.409], [-1.421, 1.222, 17.373], [-3.483, 2.484, 18.113], [-7.561, 2.496, 18.102], [-11.688, 2.488, 18.176], [-3.492, 5.012, 18.459], [-7.56, 5.021, 18.446], [-11.677, 4.996, 18.519], [-5.526, 3.222, 19.468], [-9.615, 3.212, 19.53], [-1.44, 3.2, 19.539], [-5.528, 0.393, 19.858], [-9.611, 0.411, 19.864], [-1.437, 0.41, 19.854], [-3.516, 1.662, 20.629], [-7.54, 1.67, 20.625], [-11.677, 1.675, 20.691], [-3.472, 4.332, 21.23], [-7.581, 4.338, 21.224], [-11.681, 4.341, 21.253]]}, "structure_relaxed_in_r2scan": {"lattice_angstrom": [[0.0, 5.329, 0.0], [-12.307, 0.0, 0.0], [-5.536, -1.732, 36.832]], "species": ["Ga", "Ga", "Ga", "Pd", "Pd", "Pd", "Pd", "Pd", "Pd", "Ga", "Ga", "Ga", "Pd", "Pd", "Pd", "Pd", "Pd", "Pd", "Pd", "Pd", "Si", "Si", "Si", "Si", "Si", "Si", "Si", "Si", "C", "C", "C", "C", "C", "C", "C", "C", "Si", "Si", "Si", "Si", "Si", "Si", "Si", "Si", "C", "C", "C", "C", "C", "C", "C", "C", "Si", "Si", "Si", "Si", "Si", "Si", "Si", "Si", "C", "C", "C", "C", "C", "C", "C", "C", "Si", "Si", "Si", "Si", "Si", "Si", "Si", "Si", "C", "C", "C", "C", "C", "C", "C", "C", "Si", "Si", "Si", "Si", "Si", "Si", "Si", "Si", "C", "C", "C", "C", "C", "C", "C", "C", "Si", "Si", "Si", "Si", "Si", "Si", "Si", "Si", "C", "C", "C", "C", "C", "C", "C", "C", "Si", "Si", "Si", "Si", "Si", "Si", "Si", "Si", "C", "C", "C", "C", "C", "C", "C", "C", "Si", "Si", "Si", "Si", "Si", "Si", "Si", "Si", "C", "C", "C", "C", "C", "C", "C", "C", "Si", "Si", "Si", "Si", "Si", "Si", "Si", "Si", "Si", "Si", "Pd", "Pd", "Pd", "Pd", "Pd", "Pd", "Ga", "Ga", "Ga", "Pd", "Pd", "Pd", "Pd", "Pd", "Pd", "Ga", "Ga", "Ga", "Pd", "Pd", "Pd", "Pd", "Pd", "Pd", "Ga", "Ga", "Ga", "Pd", "Pd", "Pd", "Pd", "Pd", "Pd", "Ga", "Ga", "Ga", "Pd", "Pd", "Pd", "Pd", "Pd", "Pd"], "cartesian_positions_angstrom": [[-12.296, 4.75, -14.791], [-4.102, 4.829, -14.699], [-8.176, 4.85, -14.668], [-8.228, 2.337, -14.383], [-4.051, 2.324, -14.367], [-12.293, 2.231, -14.287], [-10.25, 4.088, -13.49], [-2.034, 4.087, -13.495], [-6.132, 4.137, -13.345], [-6.147, 1.641, -13.181], [-10.167, 1.39, -13.09], [-2.106, 1.38, -13.085], [-12.292, 0.234, -12.078], [-8.037, 2.479, -11.333], [-4.272, 2.479, -11.329], [-3.276, 5.098, -11.218], [-9.029, 5.098, -11.213], [-10.965, 2.931, -11.113], [-1.339, 2.936, -11.111], [-6.153, 0.324, -11.122], [-2.746, 1.594, -9.765], [-9.559, 1.593, -9.762], [-4.884, 4.247, -9.739], [-7.422, 4.246, -9.736], [-10.894, 4.796, -9.723], [-6.156, 2.14, -9.739], [-1.413, 4.798, -9.721], [-12.306, 1.525, -9.691], [-3.055, 1.769, -7.901], [-9.251, 1.769, -7.899], [-4.609, 4.429, -7.877], [-7.698, 4.429, -7.876], [-6.154, 1.78, -7.875], [-10.788, 4.449, -7.855], [-1.518, 4.449, -7.854], [-12.306, 1.775, -7.816], [-6.153, 5.325, -7.256], [-9.236, 5.323, -7.251], [-3.071, 5.323, -7.252], [-4.603, 2.655, -7.25], [-7.703, 2.655, -7.249], [-1.529, 2.672, -7.242], [-10.777, 2.672, -7.241], [-12.306, 0.008, -7.177], [-9.23, -0.001, -5.352], [-10.765, 2.668, -5.344], [-6.153, 5.326, -5.356], [-7.697, 2.658, -5.353], [-3.078, 5.328, -5.353], [-4.61, 2.658, -5.353], [-0.0, 0.001, -5.31], [-1.542, 2.668, -5.344], [-10.764, 4.44, -4.712], [-0.0, 1.784, -4.714], [-7.692, 4.439, -4.724], [-9.231, 1.774, -4.719], [-4.615, 4.439, -4.724], [-6.153, 1.773, -4.725], [-1.543, 4.44, -4.712], [-3.076, 1.774, -4.719], [-10.768, 4.441, -2.831], [0.0, 1.776, -2.831], [-7.692, 4.441, -2.831], [-9.23, 1.776, -2.831], [-4.615, 4.441, -2.831], [-6.153, 1.776, -2.831], [-1.538, 4.441, -2.831], [-3.077, 1.776, -2.831], [0.0, 3.553, -2.204], [-1.538, 0.888, -2.204], [-9.23, 3.553, -2.204], [-10.768, 0.888, -2.204], [-6.153, 3.553, -2.204], [-7.692, 0.888, -2.204], [-3.077, 3.553, -2.204], [-4.615, 0.888, -2.204], [0.0, 3.553, -0.317], [-1.538, 0.888, -0.317], [-9.23, 3.553, -0.317], [-10.768, 0.888, -0.317], [-6.153, 3.553, -0.317], [-7.692, 0.888, -0.317], [-3.077, 3.553, -0.317], [-4.615, 0.888, -0.317], [-9.23, 0.0, 0.314], [-10.768, 2.664, 0.314], [-6.153, 5.329, 0.314], [-7.692, 2.664, 0.314], [-3.077, 5.329, 0.314], [-4.615, 2.664, 0.314], [0.0, 0.0, 0.314], [-1.538, 2.664, 0.314], [-9.23, 0.0, 2.206], [-10.768, 2.664, 2.206], [-6.153, 5.329, 2.206], [-7.692, 2.664, 2.206], [-3.077, 5.329, 2.206], [-4.615, 2.664, 2.206], [0.0, 0.0, 2.206], [-1.538, 2.664, 2.206], [0.0, 3.553, 2.831], [-1.538, 0.888, 2.831], [-9.23, 3.553, 2.831], [-10.768, 0.888, 2.831], [-6.153, 3.553, 2.831], [-7.692, 0.888, 2.831], [-3.077, 3.553, 2.831], [-4.615, 0.888, 2.831], [-0.002, 3.556, 4.705], [-1.544, 0.891, 4.717], [-9.224, 3.551, 4.716], [-10.769, 0.89, 4.712], [-6.154, 3.544, 4.723], [-7.688, 0.885, 4.722], [-3.083, 3.552, 4.716], [-4.617, 0.884, 4.727], [-10.766, 4.439, 5.328], [-0.004, 1.783, 5.334], [-7.684, 4.438, 5.354], [-9.228, 1.774, 5.344], [-4.622, 4.434, 5.358], [-6.152, 1.769, 5.367], [-1.543, 4.439, 5.336], [-3.083, 1.782, 5.354], [-10.765, 4.437, 7.2], [-0.005, 1.787, 7.214], [-1.542, 4.441, 7.213], [-9.229, 1.768, 7.23], [-3.087, 1.786, 7.247], [-7.681, 4.437, 7.247], [-4.624, 4.429, 7.25], [-6.155, 1.762, 7.272], [-12.301, 0.006, 7.815], [-10.77, 2.668, 7.84], [-3.086, 0.002, 7.847], [-9.232, 5.31, 7.853], [-7.696, 2.663, 7.874], [-1.541, 2.67, 7.87], [-4.627, 2.662, 7.917], [-6.145, 5.313, 7.929], [-12.292, 0.021, 9.674], [-3.079, 0.014, 9.707], [-10.77, 2.67, 9.736], [-9.238, 5.29, 9.736], [-7.712, 2.669, 9.776], [-1.537, 2.68, 9.789], [-4.638, 2.66, 9.854], [-6.133, 5.301, 9.868], [-1.528, 4.486, 10.293], [-9.25, 1.75, 10.314], [-10.81, 4.437, 10.387], [-12.293, 1.778, 10.399], [-3.074, 1.765, 10.433], [-6.198, 1.763, 10.466], [-7.708, 4.434, 10.508], [-4.543, 4.444, 10.515], [-9.563, 0.858, 12.458], [-1.358, 0.0, 12.443], [-7.223, 1.84, 12.609], [-11.976, 1.765, 12.755], [-11.242, 4.468, 12.779], [-3.102, 1.718, 12.772], [-3.703, 4.407, 12.808], [-7.849, 4.515, 12.938], [-5.526, 3.141, 13.929], [-1.39, 3.171, 14.134], [-9.623, 3.121, 14.188], [-5.494, 0.538, 14.364], [-1.409, 0.448, 14.721], [-9.617, 0.618, 14.752], [-7.517, 2.394, 15.443], [-3.488, 2.398, 15.461], [-11.693, 2.398, 15.565], [-7.483, 5.19, 15.825], [-3.548, 5.21, 15.876], [-11.658, 5.168, 16.016], [-5.516, 3.883, 16.603], [-9.568, 3.899, 16.691], [-1.465, 3.863, 16.739], [-5.52, 1.236, 17.257], [-9.648, 1.255, 17.434], [-1.406, 1.224, 17.375], [-3.477, 2.503, 18.108], [-7.567, 2.525, 18.08], [-11.686, 2.518, 18.185], [-3.49, 5.012, 18.442], [-7.554, 5.022, 18.425], [-11.683, 4.995, 18.534], [-5.525, 3.228, 19.438], [-9.615, 3.23, 19.534], [-1.436, 3.202, 19.553], [-5.529, 0.367, 19.875], [-9.6, 0.386, 19.885], [-1.45, 0.385, 19.872], [-3.52, 1.668, 20.608], [-7.542, 1.678, 20.593], [-11.672, 1.663, 20.681], [-3.476, 4.338, 21.246], [-7.572, 4.347, 21.248], [-11.678, 4.339, 21.309]]}}, {"contact_face": "(011)", "contact_strains_percent": [5.0, -3.8], "area_angstrom2": 49.2, "formula": "C54Ga12Pd29Si60", "electron_barrier_eV": 1.06, "hole_barrier_eV": 1.85, "interface_energy_J_per_m2": 1.45, "rough_electron_barrier_at_the_opposite_face_eV": 1.08, "k_mesh": [6, 4, 1], "largest_force_eV_per_angstrom": 0.067, "relaxation_settled": true, "thickest_mixed_layer_angstrom": 0.0, "contact_atoms": 41, "contact_atoms_over_3.6_angstrom_from_the_semiconductors": 25, "structure_from_the_learned_potential": {"lattice_angstrom": [[0.0, 5.329, 0.0], [-9.23, 0.0, 0.0], [1.187, 1.313, 36.992]], "species": ["Ga", "Ga", "Pd", "Pd", "Pd", "Pd", "Pd", "Pd", "Pd", "Si", "Si", "Si", "Si", "Si", "Si", "C", "C", "C", "C", "C", "C", "Si", "Si", "Si", "Si", "Si", "Si", "C", "C", "C", "C", "C", "C", "Si", "Si", "Si", "Si", "Si", "Si", "C", "C", "C", "C", "C", "C", "Si", "Si", "Si", "Si", "Si", "Si", "C", "C", "C", "C", "C", "C", "Si", "Si", "Si", "Si", "Si", "Si", "C", "C", "C", "C", "C", "C", "Si", "Si", "Si", "Si", "Si", "Si", "C", "C", "C", "C", "C", "C", "Si", "Si", "Si", "Si", "Si", "Si", "C", "C", "C", "C", "C", "C", "Si", "Si", "Si", "Si", "Si", "Si", "C", "C", "C", "C", "C", "C", "Si", "Si", "Si", "Si", "Si", "Si", "C", "C", "C", "C", "C", "C", "Si", "Si", "Si", "Si", "Si", "Si", "Pd", "Pd", "Pd", "Pd", "Pd", "Pd", "Ga", "Ga", "Ga", "Ga", "Pd", "Pd", "Pd", "Pd", "Pd", "Pd", "Pd", "Pd", "Ga", "Ga", "Ga", "Ga", "Pd", "Pd", "Pd", "Pd", "Pd", "Pd", "Pd", "Pd", "Ga", "Ga"], "cartesian_positions_angstrom": [[-1.818, 0.509, -15.659], [-6.447, 0.041, -15.379], [-1.409, 3.058, -15.462], [-4.292, 4.307, -13.853], [-8.91, 1.535, -13.848], [-6.1, 2.142, -13.893], [-8.025, 4.185, -13.793], [-3.342, 1.636, -13.817], [-1.521, 4.799, -13.486], [-6.14, 3.907, -12.301], [-7.374, 0.709, -12.296], [-4.902, 0.739, -12.287], [-2.832, 3.357, -12.229], [-0.265, 3.291, -12.211], [-1.54, 1.275, -12.153], [-6.151, 3.558, -10.428], [-7.69, 0.889, -10.417], [-4.616, 0.893, -10.41], [-3.084, 3.547, -10.373], [-9.224, 3.54, -10.364], [-1.543, 0.894, -10.319], [-6.155, 1.785, -9.782], [-4.618, 4.444, -9.77], [-7.69, 4.441, -9.773], [-1.539, 4.438, -9.747], [-9.218, 1.768, -9.736], [-3.092, 1.774, -9.736], [-6.155, 1.784, -7.891], [-7.691, 4.441, -7.884], [-4.617, 4.443, -7.883], [-1.54, 4.436, -7.866], [-9.221, 1.769, -7.86], [-3.088, 1.773, -7.86], [-6.154, 0.005, -7.246], [-7.688, 2.667, -7.234], [-4.621, 2.668, -7.234], [-1.539, 2.658, -7.23], [-3.08, 5.325, -7.23], [-9.228, 5.323, -7.229], [-6.154, 5.331, -5.352], [-7.69, 2.666, -5.346], [-3.079, 5.327, -5.343], [-4.619, 2.666, -5.346], [-0.0, -0.003, -5.342], [-1.54, 2.661, -5.343], [-7.69, 4.441, -4.717], [0.001, 1.776, -4.718], [-4.618, 4.442, -4.717], [-6.154, 1.777, -4.717], [-1.539, 4.439, -4.716], [-3.079, 1.776, -4.718], [-7.692, 4.441, -2.831], [0.0, 1.776, -2.831], [-4.615, 4.441, -2.831], [-6.153, 1.776, -2.831], [-1.538, 4.441, -2.831], [-3.077, 1.776, -2.831], [0.0, 3.553, -2.204], [-1.538, 0.888, -2.204], [-6.153, 3.553, -2.204], [-7.692, 0.888, -2.204], [-3.077, 3.553, -2.204], [-4.615, 0.888, -2.204], [0.0, 3.553, -0.317], [-1.538, 0.888, -0.317], [-6.153, 3.553, -0.317], [-7.692, 0.888, -0.317], [-3.077, 3.553, -0.317], [-4.615, 0.888, -0.317], [-6.153, 5.329, 0.314], [-7.692, 2.664, 0.314], [-3.077, 5.329, 0.314], [-4.615, 2.664, 0.314], [0.0, 0.0, 0.314], [-1.538, 2.664, 0.314], [-6.153, 5.329, 2.206], [-7.692, 2.664, 2.206], [-3.077, 5.329, 2.206], [-4.615, 2.664, 2.206], [0.0, 0.0, 2.206], [-1.538, 2.664, 2.206], [0.0, 3.553, 2.831], [-1.538, 0.888, 2.831], [-6.153, 3.553, 2.831], [-7.692, 0.888, 2.831], [-3.077, 3.553, 2.831], [-4.615, 0.888, 2.831], [-0.003, 3.551, 4.724], [-1.538, 0.886, 4.727], [-6.153, 3.555, 4.718], [-7.692, 0.89, 4.723], [-3.074, 3.55, 4.724], [-4.615, 0.89, 4.723], [-7.694, 4.44, 5.34], [0.0, 1.775, 5.35], [-4.611, 4.441, 5.339], [-6.154, 1.783, 5.343], [-1.539, 4.439, 5.356], [-3.075, 1.773, 5.35], [-4.61, 4.443, 7.23], [-7.695, 4.444, 7.232], [-6.156, 1.794, 7.238], [-9.229, 1.778, 7.249], [-3.075, 1.771, 7.247], [-1.539, 4.436, 7.261], [-6.151, 0.01, 7.818], [-9.225, 5.333, 7.866], [-4.606, 2.672, 7.86], [-7.699, 2.675, 7.875], [-1.54, 2.651, 7.878], [-3.084, 5.327, 7.88], [-6.146, 0.024, 9.689], [-4.596, 2.672, 9.772], [-1.542, 2.631, 9.778], [-9.214, 5.33, 9.788], [-7.704, 2.69, 9.808], [-3.102, 5.308, 9.809], [-6.153, 1.812, 10.367], [-1.549, 4.419, 10.367], [-7.653, 4.478, 10.399], [-4.663, 4.449, 10.431], [-9.209, 1.763, 10.501], [-3.106, 1.736, 10.498], [-6.219, 0.192, 12.173], [-1.557, 2.597, 12.197], [-0.788, 5.238, 12.439], [-5.535, 2.932, 12.444], [-3.618, 0.987, 12.998], [-8.226, 1.816, 13.194], [-3.252, 3.889, 13.498], [-7.861, 4.236, 13.521], [-1.332, 1.2, 14.477], [-5.864, 1.615, 14.512], [-5.434, 4.496, 14.711], [-0.853, 3.667, 14.705], [-3.566, 2.459, 15.607], [-8.145, 0.333, 15.646], [-2.924, 5.143, 15.912], [-7.502, 2.987, 15.896], [-5.538, 0.943, 16.935], [-1.016, 1.819, 16.866], [-5.205, 3.757, 17.111], [-0.618, 4.405, 17.075], [-3.243, 1.129, 18.108], [-7.773, 1.648, 18.023], [-2.898, 3.637, 18.314], [-7.405, 4.513, 18.275], [-5.528, 2.49, 19.262], [-1.025, 0.332, 19.223], [-4.911, 5.124, 19.649], [-0.243, 2.991, 19.213], [-7.594, 1.075, 20.552], [-3.053, 1.859, 20.613], [-7.046, 3.868, 20.795], [-2.73, 4.404, 20.814]]}, "structure_relaxed_in_r2scan": {"lattice_angstrom": [[0.0, 5.329, 0.0], [-9.23, 0.0, 0.0], [1.341, 1.289, 36.999]], "species": ["Ga", "Ga", "Pd", "Pd", "Pd", "Pd", "Pd", "Pd", "Pd", "Si", "Si", "Si", "Si", "Si", "Si", "C", "C", "C", "C", "C", "C", "Si", "Si", "Si", "Si", "Si", "Si", "C", "C", "C", "C", "C", "C", "Si", "Si", "Si", "Si", "Si", "Si", "C", "C", "C", "C", "C", "C", "Si", "Si", "Si", "Si", "Si", "Si", "C", "C", "C", "C", "C", "C", "Si", "Si", "Si", "Si", "Si", "Si", "C", "C", "C", "C", "C", "C", "Si", "Si", "Si", "Si", "Si", "Si", "C", "C", "C", "C", "C", "C", "Si", "Si", "Si", "Si", "Si", "Si", "C", "C", "C", "C", "C", "C", "Si", "Si", "Si", "Si", "Si", "Si", "C", "C", "C", "C", "C", "C", "Si", "Si", "Si", "Si", "Si", "Si", "C", "C", "C", "C", "C", "C", "Si", "Si", "Si", "Si", "Si", "Si", "Pd", "Pd", "Pd", "Pd", "Pd", "Pd", "Ga", "Ga", "Ga", "Ga", "Pd", "Pd", "Pd", "Pd", "Pd", "Pd", "Pd", "Pd", "Ga", "Ga", "Ga", "Ga", "Pd", "Pd", "Pd", "Pd", "Pd", "Pd", "Pd", "Pd", "Ga", "Ga"], "cartesian_positions_angstrom": [[-1.91, 0.481, -15.684], [-6.561, 0.12, -15.405], [-1.527, 3.057, -15.473], [-4.294, 4.307, -13.842], [-8.915, 1.54, -13.87], [-6.086, 2.129, -13.87], [-8.015, 4.17, -13.786], [-3.33, 1.631, -13.798], [-1.505, 4.807, -13.506], [-6.143, 3.9, -12.295], [-7.376, 0.705, -12.3], [-4.897, 0.734, -12.279], [-2.815, 3.373, -12.227], [-0.272, 3.305, -12.202], [-1.53, 1.285, -12.161], [-6.143, 3.559, -10.42], [-7.684, 0.886, -10.417], [-4.61, 0.887, -10.404], [-3.075, 3.547, -10.372], [-9.216, 3.54, -10.36], [-1.535, 0.898, -10.329], [-6.148, 1.782, -9.784], [-4.61, 4.441, -9.769], [-7.682, 4.44, -9.773], [-1.532, 4.441, -9.753], [-9.212, 1.769, -9.737], [-3.084, 1.774, -9.739], [-6.15, 1.782, -7.887], [-7.685, 4.442, -7.88], [-4.612, 4.442, -7.878], [-1.535, 4.437, -7.866], [-9.217, 1.77, -7.858], [-3.082, 1.774, -7.859], [-6.15, 0.004, -7.246], [-7.684, 2.666, -7.239], [-4.616, 2.667, -7.238], [-1.534, 2.66, -7.235], [-3.075, 5.326, -7.234], [-9.223, 5.324, -7.234], [-6.151, 5.332, -5.35], [-7.687, 2.666, -5.346], [-3.075, 5.327, -5.343], [-4.616, 2.666, -5.345], [0.003, -0.003, -5.343], [-1.536, 2.663, -5.343], [-7.688, 4.441, -4.719], [0.003, 1.775, -4.719], [-4.615, 4.442, -4.719], [-6.152, 1.777, -4.718], [-1.536, 4.439, -4.718], [-3.076, 1.776, -4.719], [-7.692, 4.441, -2.831], [0.0, 1.776, -2.831], [-4.615, 4.441, -2.831], [-6.153, 1.776, -2.831], [-1.538, 4.441, -2.831], [-3.077, 1.776, -2.831], [0.0, 3.553, -2.204], [-1.538, 0.888, -2.204], [-6.153, 3.553, -2.204], [-7.692, 0.888, -2.204], [-3.077, 3.553, -2.204], [-4.615, 0.888, -2.204], [0.0, 3.553, -0.317], [-1.538, 0.888, -0.317], [-6.153, 3.553, -0.317], [-7.692, 0.888, -0.317], [-3.077, 3.553, -0.317], [-4.615, 0.888, -0.317], [-6.153, 5.329, 0.314], [-7.692, 2.664, 0.314], [-3.077, 5.329, 0.314], [-4.615, 2.664, 0.314], [0.0, 0.0, 0.314], [-1.538, 2.664, 0.314], [-6.153, 5.329, 2.206], [-7.692, 2.664, 2.206], [-3.077, 5.329, 2.206], [-4.615, 2.664, 2.206], [0.0, 0.0, 2.206], [-1.538, 2.664, 2.206], [0.0, 3.553, 2.831], [-1.538, 0.888, 2.831], [-6.153, 3.553, 2.831], [-7.692, 0.888, 2.831], [-3.077, 3.553, 2.831], [-4.615, 0.888, 2.831], [0.0, 3.552, 4.721], [-1.536, 0.885, 4.722], [-6.153, 3.556, 4.715], [-7.691, 0.89, 4.719], [-3.073, 3.55, 4.722], [-4.614, 0.89, 4.719], [-7.692, 4.442, 5.341], [0.0, 1.776, 5.348], [-4.612, 4.441, 5.339], [-6.153, 1.783, 5.341], [-1.537, 4.438, 5.355], [-3.073, 1.772, 5.348], [-4.611, 4.44, 7.224], [-7.689, 4.446, 7.229], [-6.153, 1.79, 7.23], [-9.229, 1.776, 7.241], [-3.071, 1.766, 7.24], [-1.536, 4.434, 7.256], [-6.145, 0.012, 7.829], [-9.223, 5.332, 7.869], [-4.602, 2.666, 7.858], [-7.698, 2.674, 7.871], [-1.538, 2.649, 7.882], [-3.083, 5.319, 7.883], [-6.133, 0.024, 9.707], [-4.583, 2.656, 9.75], [-1.531, 2.632, 9.777], [-9.203, 5.331, 9.781], [-7.7, 2.688, 9.78], [-3.091, 5.294, 9.8], [-6.148, 1.832, 10.381], [-1.536, 4.418, 10.367], [-7.651, 4.469, 10.368], [-4.647, 4.42, 10.426], [-9.196, 1.761, 10.511], [-3.098, 1.724, 10.493], [-6.276, 0.192, 12.162], [-1.598, 2.571, 12.22], [-0.866, 5.214, 12.479], [-5.542, 2.953, 12.451], [-3.658, 0.968, 13.002], [-8.261, 1.831, 13.095], [-3.247, 3.896, 13.513], [-7.889, 4.225, 13.52], [-1.36, 1.231, 14.484], [-5.913, 1.608, 14.498], [-5.437, 4.524, 14.711], [-0.858, 3.655, 14.73], [-3.606, 2.457, 15.592], [-8.183, 0.348, 15.6], [-2.919, 5.141, 15.935], [-7.493, 3.0, 15.9], [-5.561, 0.957, 16.93], [-1.045, 1.814, 16.878], [-5.206, 3.799, 17.104], [-0.624, 4.391, 17.075], [-3.259, 1.127, 18.128], [-7.76, 1.661, 18.029], [-2.916, 3.624, 18.332], [-7.429, 4.54, 18.275], [-5.533, 2.517, 19.251], [-1.035, 0.311, 19.224], [-4.89, 5.147, 19.677], [-0.244, 2.97, 19.202], [-7.534, 1.035, 20.549], [-2.999, 1.882, 20.633], [-7.052, 3.873, 20.772], [-2.719, 4.392, 20.829]]}}], "notes_on_the_results": {"notes": ["the search could add or remove atoms at the chemical potentials given, as if from a reservoir, and the interface energy includes what that gained; had the two crystals been their only source, with pure elements left over, the same cells would give 2.27 J/m², or less if those elements reacted in turn"]}, "run_times": ["structure search with the learned potential PET-MAD, 2 runs (155 to 200 atoms): 920 to 1,351 s each on 16 vCPUs (AMD EPYC).", "r²SCAN relaxation in our DFT code, 2 runs (155 to 200 atoms): 197 to 348 s each on 16 vCPUs (AMD EPYC).", "r²SCAN single point in our DFT code (200 atoms): 1,112 s on 16 vCPUs (Intel Xeon).", "r²SCAN single point in our DFT code (155 atoms): 260 s on 16 vCPUs (AMD EPYC)."]}